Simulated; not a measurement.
{"property": "core-level binding energies and their shifts (XPS)", "surface": "Si₀.₅Ge₀.₅(100), with OH on each dimer's Si and H on its Ge, on alternate sides of the row", "species": "Cl2 (chlorine), after a reaction on the surface. It is split into Cl (bonded to the surface's Ge) and Cl (bonded to the surface's Si). Within the adsorbate 1 Cl–Cl bond opened. Within the slab 1 Ge–Si bond opened.", "structure_from": "r²SCAN+rVV10 in our DFT code relaxed it, after a search with a learned potential. That search was for the whole adsorbate and met this product on the way, so other products may lie lower, and the barrier to it wasn't calculated. In that functional it lies at -3.79 eV from the clean slab and the free adsorbate.", "series": ["Core levels of the products of the adsorption of chlorinating gases on Si₀.₅Ge₀.₅(100), with OH on each dimer's Si and H on its Ge, on alternate sides of the row, changing the gas", "Core levels of the products of the adsorption of Cl2 on the hydroxylated (100) faces of Si and Ge, changing the share of Ge", "Core levels of the products of the adsorption of Cl2 on Si₀.₅Ge₀.₅(100), changing how the surface is ended"], "slab": "The slab was cut from the bulk crystal, with 7 atomic layers and an H-capped back. The lowest 2 layers and their H are held. The best arrangements from annealing with the learned potential PET-MAD-S were at most 0.01 eV lower in DFT. Here its cell has 28 Si, 28 Ge, 24 H, 4 O and 2 Cl in all, on 1.22 nm², which makes 0.82 of the added species per nm². The alloy is one random arrangement, with each layer half Ge and every dimer Si–Ge, whereas Ge gathers at a real face.", "definition": "A binding energy is the energy that takes one electron out of that atom's core shell, with the other electrons relaxed and the nuclei held, as in the main line of an X-ray photoelectron spectrum (XPS). It counts from the clean face's vacuum level, with the substrate's own lines held where they are on the clean face, as spectra are aligned in practice. A measured spectrum counts from the sample's Fermi level, and so lies several eV lower, so it's the distances between the lines here, the substrate's included, that compare with one. A shift is this line less the other, so that a positive one is a higher binding energy. Its initial-state part is the change in the depth of the shell's Kohn–Sham level without a hole, and its final-state part is the rest, which is negative where the hole is better screened. Satellites, multiplets and vibrations are left out.", "method": "Plane-wave PAW DFT in VASP 6.6.1, in r²SCAN, HSE06 and PBEsol, all on that one structure, with a cutoff of 450 eV, real-space projectors, Gaussian smearing of 0.05 eV, a shifted 2×2 mesh, and the Coulomb kernel cut off across the vacuum. The PAW files are Si_GW, Ge_d, H, O and Cl_GW. Each energy is the difference of two self-consistent total energies, with and without the hole (ΔSCF). The hole is spherical and has no spin, and the rest of the core is frozen. The runs have no spin. The electron leaves the slab. Our own classical correction turns the thin slab, with a hole in every cell, into a thick solid with one hole. It treats the hole as a charge in a layered dielectric (after Komsa and Pasquarello, Phys. Rev. Lett. 110, 095505, 2013), whose permittivity is the slab's own answer to a field in r²SCAN. With a hole the bands' fillings are held, with few or no empty bands, so VASP's warnings of too few bands and of their order are expected. The energy is minimised until a step gains under 3 meV, or for at most 16 steps (twice, if those still gain over 30), in PBEsol from the ground state's orbitals, and then in each other functional from the last one's. That aims at the state which grows out of the ground state, though where the hole pulls an empty level down, electrons can drift into it. Ge's 3d shell is in the valence, so a hole in its 3p shell stands in for one in 3d. HSE06 took one point of that mesh, plus r²SCAN's change from there to the whole mesh. Charges are Bader's, from critic2, and count the hole's own. They're only a rough guide to a shift, since a hole makes its atom's basin swell, and the border between two atoms of one element moves easily. So a species' gain of Bader electrons overstates what the hole draws from the slab, most of all where its atom is bonded to the surface. A bond here is a distance within about 0.4 Å of the sum of two covalent radii.", "scale": "The calculation gives only differences, so each functional is made to match one measured line of each element, which no shift depends on: Cl 2p3/2 at 207.39 eV in HCl gas (as given by Beach, 1985); Si 2p3/2 at 107.1 eV in SiH4 gas (our estimate from the 107.3 eV that Ozaki et al., 2016 give for Si 2p, which we take for the doublet's centre); Ge 3d5/2 at 36.85 eV in GeH4 gas (our estimate from the unresolved doublet's 36.9 eV in Perry and Jolly, 1973, on a later calibration).", "known_errors": "Our lab check was on bare and ended faces of Si, Ge, diamond and SiC, small organic molecules on Si and Ge, and bare III–V faces. r²SCAN missed 31 measured shifts between two lines of one element in one sample by 0.12 eV on average, or 25% of their mean size (HSE06 by 0.12 eV and PBEsol by 0.14 eV), and by 0.6 at most, and had the right sign in 24 of the 25 of 0.2 eV or more. It missed 6 distances between lines of unlike elements by 0.17 eV on average, or 0.06% (HSE06 by 0.16 eV and PBEsol by 0.24 eV), and by 0.3 at most. In a change of those from one species or surface to another it missed by 0.23 eV, or 25% of the changes' mean size. That met our own marks. On the molecules by which we chose the PAW files, r²SCAN's shifts differed on average from those of all-electron PySCF, whose whole core relaxes, by 0.09 eV for Cl (3%; 7 molecules; 0.03 eV in the final-state part alone), 0.18 eV for Si (7%; 6 molecules; 0.11 eV in the final-state part alone) and 0.04 eV for Ge (1%; 5 molecules; 0.10 eV in the final-state part alone). In tests on a few insulators and semiconductors, a line moved by 0.03 eV on average and 0.16 at most with the holes twice as far apart, at the same coverage (21 holes, in PBEsol); by 0.03 eV on average and 0.10 at most with a thicker slab (9 holes, in PBEsol); by 0.01 eV on average and 0.08 at most with a finer k-mesh (15 holes, in PBEsol); by 0.03 eV on average and 0.13 at most with a cutoff of 600 eV and exact projectors (9 holes, in r²SCAN). Between our thin slabs of one compound, the distance of the substrate's own lines from each other varies by up to about 0.4 eV (0.7 in SrTiO₃). No shift of a surface species from a free molecule was checked against measurements, and such a one also has the error of the face's vacuum level. The lines are for this coverage, and include the field of the species in the other cells. In three PBEsol tests outside metals, a quarter of the coverage moved a line by 0.14 to 0.37 eV, or 14 to 27% of the species' change to the vacuum level. A line also depends on its structure: bonds 0.02 Å shorter moved one molecule's Hf 4f by 0.22 eV.", "substrate": {"about": "Its own lines are of a hole on one atom near the clean slab's middle, which is only 6 Å under its outermost atoms, moved by their initial-state shifts to the mean of that element's atoms there.", "binding_energy_eV": {"Si 2p3/2": {"r²SCAN": 103.64, "HSE06": 103.74, "PBEsol": 103.76}, "Ge 3d5/2": {"r²SCAN": 33.32, "HSE06": 33.42, "PBEsol": 33.37}}, "standard_deviation_of_those_atoms'_levels_in_r²SCAN_eV": {"Si": 0.15, "Ge": 0.1}, "electronic_permittivity_in_the_slab's_middle_in_r²SCAN": 12.2, "change_of_the_vacuum_level_from_the_clean_face's_in_r²SCAN_eV": 0.46}, "lines": [{"line": "Cl 2p3/2", "atom": "Cl1", "which_is": "Cl, bonded to Si of the surface", "atoms_like_it_with_itself": 1, "bond_lengths_ang": {"surface Si": [2.08]}, "height_over_the_clean_face's_outermost_heavy_atom_ang": -0.1, "binding_energy_eV": {"r²SCAN": 203.67, "HSE06": 203.67, "PBEsol": 203.62}, "shifts": [{"from": "free Cl2's Cl bonded to Cl", "eV": {"r²SCAN": -4.25, "HSE06": -4.23, "PBEsol": -4.29}, "initial-state_part_in_r²SCAN_eV": -1.78, "final-state_part_in_r²SCAN_eV": -2.47}], "in_r²SCAN": {"bader_charge_without_and_with_the_hole_e": [-0.77, -0.03], "species'_gain_of_bader_electrons_with_the_hole": 0.23, "correction_for_the_hole's_images_already_included_eV": 2.5}}, {"line": "Cl 2p3/2", "atom": "Cl2", "which_is": "Cl, bonded to Ge of the surface", "atoms_like_it_with_itself": 1, "bond_lengths_ang": {"surface Ge": [2.22]}, "height_over_the_clean_face's_outermost_heavy_atom_ang": 0.6, "binding_energy_eV": {"r²SCAN": 203.23, "HSE06": 203.25, "PBEsol": 203.22}, "shifts": [{"from": "free Cl2's Cl bonded to Cl", "eV": {"r²SCAN": -4.69, "HSE06": -4.65, "PBEsol": -4.69}, "initial-state_part_in_r²SCAN_eV": -2.02, "final-state_part_in_r²SCAN_eV": -2.67}], "in_r²SCAN": {"bader_charge_without_and_with_the_hole_e": [-0.58, 0.07], "species'_gain_of_bader_electrons_with_the_hole": 0.33, "correction_for_the_hole's_images_already_included_eV": 2.59}}, {"line": "Si 2p3/2", "atom": "Si3", "which_is": "surface Si bonded to O, Si and Ge, and to Cl of the species", "atoms_like_it_with_itself": 1, "bond_lengths_ang": {"O": [1.65], "Si": [2.35], "Ge": [2.38], "species Cl": [2.08]}, "height_over_the_clean_face's_outermost_heavy_atom_ang": -1.5, "binding_energy_eV": {"r²SCAN": 105.35, "HSE06": 105.45, "PBEsol": 105.29}, "shifts": [{"from": "the substrate's own line", "eV": {"r²SCAN": 1.71, "HSE06": 1.71, "PBEsol": 1.52}, "initial-state_part_in_r²SCAN_eV": 1.05, "final-state_part_in_r²SCAN_eV": 0.66}], "in_r²SCAN": {"bader_charge_without_and_with_the_hole_e": [1.56, 0.86], "correction_for_the_hole's_images_already_included_eV": 2.33}}, {"line": "Ge 3d5/2", "atom": "Ge4", "which_is": "surface Ge bonded to H and 2 Ge, and to Cl of the species", "atoms_like_it_with_itself": 1, "bond_lengths_ang": {"H": [1.55], "Ge": [2.42, 2.44], "species Cl": [2.22]}, "height_over_the_clean_face's_outermost_heavy_atom_ang": -1.6, "binding_energy_eV": {"r²SCAN": 34.21, "HSE06": 34.33, "PBEsol": 34.17}, "shifts": [{"from": "the substrate's own line", "eV": {"r²SCAN": 0.89, "HSE06": 0.91, "PBEsol": 0.8}, "initial-state_part_in_r²SCAN_eV": 0.61, "final-state_part_in_r²SCAN_eV": 0.28}], "in_r²SCAN": {"bader_charge_without_and_with_the_hole_e": [0.75, 0.58], "correction_for_the_hole's_images_already_included_eV": 2.32}}], "agreement_of_the_functionals": {"shifts_whose_sign_they_agree_on": 4, "shifts_whose_sign_they_disagree_on": 0, "their_mean_span": "0.10 eV, or 4% of the shifts' mean size"}, "clean_face's_top_atoms'_binding_energies_in_r²SCAN_eV": ["Si bonded to O and 3 Ge, 1.5 Å deep: 104.56", "Ge bonded to H, 2 Ge and Si, 1.5 Å deep: 33.49", "Si bonded to O, Si and 2 Ge, 1.6 Å deep: 104.53", "Si bonded to O, 2 Si and Ge, 1.6 Å deep: 104.51", "Ge bonded to H, 2 Si and Ge, 1.6 Å deep: 33.48", "Ge bonded to H and 3 Si, 1.6 Å deep: 33.52", "Ge bonded to Si and 3 Ge, 2.7 Å deep: 33.27"], "structure": {"about": "In Å, with z along the outward normal. The atoms with lines are numbered, and the rest of the species and the slab's nearest atoms follow.", "cell_ang": [[11.067, 0.0, 0.0], [0.0, 11.067, 0.0], [0.0, 0.0, 22.0]], "atoms": ["Cl1 0.00 0.00 0.00", "Cl2 3.87 -4.17 0.69", "Si3 0.98 -1.15 -1.42", "Ge4 3.94 -4.19 -1.53", "H 5.05 -5.27 -1.64", "O 1.90 -2.26 -0.63", "H 2.39 -2.02 0.17", "Si 2.27 0.29 -2.75", "Ge -0.54 -2.50 -2.66", "Ge 2.11 -5.26 -2.70", "Ge 5.01 -2.36 -2.74", "H 5.90 -6.03 0.28", "H -2.13 2.00 0.00", "H 1.29 -6.09 0.59", "Ge 3.62 -6.67 -4.03", "Si 6.45 -3.82 -4.06"]}, "run_times": ["the ground state of a slab in VASP, in PBEsol and then r²SCAN, with its answer to a field (86 atoms): 914 s on 16 vCPUs (Intel Xeon).", "the ground state of a slab in VASP, in PBEsol and then r²SCAN and then HSE06 (86 atoms): 1,383 s on 16 vCPUs (Intel Xeon).", "a core hole of a slab in VASP, in PBEsol and then r²SCAN, 4 runs (86 atoms): 348 to 482 s each on 16 vCPUs (AMD EPYC, Intel Xeon).", "a core hole of a slab in VASP, in PBEsol and then r²SCAN and then HSE06, 4 runs (86 atoms): 732 to 895 s each on 16 vCPUs (AMD EPYC, Intel Xeon)."]}